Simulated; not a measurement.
{"formula": "La2ScAlS6", "space_group": "P2_1/c", "property": "electronic permittivity and Born charges", "method": {"name": "HSE06 perturbation theory, with the ions held, on the structure from r²SCAN", "program": "dft", "known_error": "In our tests of HSE06 on 19 crystals without moments, the electronic permittivity was typically 2% from the measured one, and at worst 35% too low."}, "notes": ["The indices and the reflectance, at normal incidence, hold well below the gap and above the vibrations, and the polarisability is by Clausius and Mossotti's relation. A single permittivity is a mean over directions, and the single index and the reflectance follow from the mean electronic permittivity. The principal indices are listed lowest first, and the birefringence is their spread.", "Tensors have x along a and y in the plane of a and b, and a Born tensor is that of the atom at its site's listed position, with a row for each direction of the field. An element's sites are numbered in the structure's order.", "The structure's stability wasn't tested in HSE06.", "The remaining notes are on the crystal's structure and ground state.", "The gap in r²SCAN is typically 20 to 30% too narrow, by our tests."], "caution": "Some of these results are doubtful; see the notes after them.", "values": {"electronic_permittivity": 6.63, "refractive_index": 2.57, "principal_refractive_indices": [2.557, 2.572, 2.594], "birefringence": 0.037, "reflectance_below_the_gap": 0.194, "electronic_polarisability_Å3_per_formula_unit": 33.9, "electronic_permittivity_tensor": [[6.54, 0, 0.01], [0, 6.73, 0], [0.01, 0, 6.61]], "born_charges_e": [{"site": "La", "mean": 4.17, "tensor": [[4.24, -0.26, 0.03], [-0.09, 4.24, 0.03], [-0.06, -0.07, 4.03]]}, {"site": "Sc", "mean": 3.98, "tensor": [[3.74, -0.33, 0.3], [0.06, 4.16, 0.17], [-0.13, -0.01, 4.04]]}, {"site": "Al", "mean": 3.76, "tensor": [[3.54, -0.38, -0.25], [-0.02, 3.96, -0.1], [0.13, 0.02, 3.79]]}, {"site": "S1", "mean": -2.68, "tensor": [[-2.6, -0.42, 0.07], [-0.52, -2.15, -0.01], [0.13, -0.1, -3.27]]}, {"site": "S2", "mean": -2.68, "tensor": [[-2.56, 0.39, -0.34], [0.44, -3.15, 0.25], [-0.27, 0.17, -2.34]]}, {"site": "S3", "mean": -2.68, "tensor": [[-2.73, -0.42, 0.22], [-0.51, -2.99, 0.04], [0.19, 0.06, -2.33]]}]}, "structure": {"cell": {"a": 6.523, "b": 7.056, "c": 11.451, "beta": 124.4}, "sites": [["La", "4e", 0.282, 0.0912, 0.752], ["Sc", "2a", 0, 0, 0], ["Al", "2d", 0.5, 0, 0.5], ["S", "4e", 0.1547, 0.0204, 0.2585], ["S", "4e", 0.2449, 0.6839, 0.0508], ["S", "4e", 0.3709, 0.1977, 0.052]], "relaxed_in": "r²SCAN", "starting_structure": "a calculated one from the Alexandria database"}, "ground_state": {"method": "r²SCAN", "program": "dft", "energy_above_hull_meV_per_atom": 28, "magnetic_order": "none"}, "notes_on_the_results": {"notes": ["Those differ slightly, which adds to the error of any difference between the runs, and can by itself fail a check.", "The field's k-mesh was a little too coarse. So HSE06's response is corrected by two thirds of the change that r²SCAN shows from that mesh to a converged one, since HSE06's electronic permittivity changed by about that share in our tests. Uncorrected, the mean electronic permittivity is 6.47."]}, "run_times": {"this_property": ["HSE06 single point (20 atoms, 12 k-points): 20 s on 16 vCPUs (Intel Xeon).", "HSE06 DFPT permittivity and Born charges with their ground state (20 atoms, 12 k-points): 7.9 min on 32 vCPUs (Intel Xeon).", "r²SCAN DFPT permittivity and Born charges with their ground state (20 atoms, 12 k-points): 58 s on 16 vCPUs (Intel Xeon).", "r²SCAN DFPT permittivity and Born charges with their ground state (20 atoms, 36 k-points, further k-points of its own for the field's response): 40 s on 16 vCPUs (AMD EPYC).", "Together these used 4.7 vCPU-hours."]}}